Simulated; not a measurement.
{"formula": "MnIrPtAl", "space_group": "I-4m2", "property": "optical response and colour of a metal", "method": {"name": "r²SCAN", "program": "dft", "known_error": "In our tests on 21 metals, its reflectance near 633 nm missed the measured one by 4 percentage points in the median, but by 19 to 28 in copper, TiN and AuAl₂, and in an earlier test by 38 in VN."}, "notes": ["The spectrum is that of independent particles, without local fields or spin–orbit coupling. The free electrons' damping isn't calculated, but taken as 0.1 eV. The transitions between bands are smeared by 0.1 eV, and their lifetimes, which would smooth peaks and dips, are left out.", "A reflectance is a flat surface's at normal incidence, and the colour is that of its mirror reflection in daylight. They and ε are means over polarisations. The film is free-standing and has that mean ε, and the sunlight is AM1.5G. The sphere is far smaller than the wavelength, and a value for a range is a mean over photon energy. The dip is the lowest clear local minimum from 390 to 750 nm, and its place is only rough.", "These are the figures of the magnetic order that is given, and can change much with that order. The plasma energy and colour can be far off if the moments are false.", "The lowest plasmon is taken as the first energy at which ε₁ rises through zero with an ε₂ under 2, or under 5 if that zero is sharp. The strongest peak of energy loss can lie far higher. Over 8 eV ε₁ often grazes zero, so the plasmon can be many eV wide, and another zero could have counted. Its energy hasn't been tested against measurement.", "The remaining notes are on the crystal's structure and ground state.", "r²SCAN can give a metal moments that are too large, or that the real one lacks, and can choose the wrong order."], "caution": "The crystal's structure or ground state is in some doubt; see the notes after the results.", "structure": {"cell": {"a": 4.067, "c": 6.829}, "sites": [["Mn", "2a", 0, 0, 0], ["Ir", "2c", 0, 0.5, 0.25], ["Pt", "2d", 0, 0.5, 0.75], ["Al", "2b", 0, 0, 0.5]], "relaxed_in": "r²SCAN", "starting_structure": "a calculated one from the Alexandria database"}, "values": {"unscreened_plasma_energy_of_free_electrons_eV": 3.69, "least_unscreened_plasma_energy_over_polarisations_eV": 3.09, "polarisation_of_plasmon_and_onset": "along c", "lowest_plasmon_eV": 17.94, "interband_onset_eV": null, "reflectance_percent": {"450 nm": 60, "550 nm": 58, "633 nm": 56, "650 nm": 54}, "permittivity_at_633_nm": {"ε1": 9.6, "ε2": 32}, "dip_in_reflectance": {"wavelength_nm": 700, "reflectance_percent": 52}, "interband_ε2": {"0.5 eV": 4.9, "0.75 eV": 9.8, "1 eV": 44, "1.25 eV": 55, "1.5 eV": 29, "2 eV": 33, "3 eV": 16, "5 eV": 8.2}, "colour_CIELAB": {"L*": 81, "a*": -1, "b*": -1, "C*": 1}, "sunlight_absorbed_by_an_opaque_piece_percent": 41, "daylight_through_a_10_nm_film_percent": 16, "width_of_hyperbolic_range_eV": 0.01, "absorption_of_a_small_sphere_in_water_um2_per_um3": {"400 to 700 nm": 11, "700 to 1350 nm": 3.7}, "mean_interband_ε2_from_800_to_2500_nm": 31}, "ground_state": {"method": "r²SCAN", "program": "dft", "energy_above_hull_meV_per_atom": 72, "magnetic_order": "antiferromagnetic"}, "notes_on_the_results": {"notes": ["The free electrons' plasma energy is 3.69 eV (3.1 across c and 4.7 along c). The plasmon is given for light polarised along c, where the crystal conducts best. That polarisation's ε₁ first rises through zero at 0.65 eV, but with an ε₂ of 19 that is too damped to count as a plasmon. The lowest zero that is sharp, or has little loss, is the plasmon at 17.94 eV.", "Up to 8 eV, the mean ε₂ of the transitions between bands has local peaks of 59 at 1.2 eV and 33 at 2.0 eV. For light polarised along c, the ε₂ of the transitions between bands is already over 1 at 0.3 eV, the lowest energy that is looked at, so no onset is given. A clear window, in which it stays under 1 just above the plasmon, is looked for only where the plasmon lies under 5 eV.", "At 633 nm, by axis, ε is 10 + 24i across c and 8.6 + 47i along c. Depending on the polarisation, it reflects 52% across c and 64% along c, a contrast of 13 points by the unrounded values.", "The absorption of a small sphere of it in water has no strong, clear peak between 0.5 and 5 eV, but rises to 62 μm² per μm³ by 5 eV. The sphere's plasmon needs ε₁ near −3.5 and a small ε₂.", "From 2.02 eV to 2.65 eV, ε₁ is negative for one polarisation and positive for another, and that is the widest of several such stretches. But to count as hyperbolic it has to be larger in size than ε₂ in both, and no such range is 0.05 eV wide. Within that stretch it comes nearest at 2.32 eV, where ε is 7.7 + 23i across c and −16 + 27i along c.", "The remaining notes are on the crystal's structure and ground state.", "The crystal's relaxation began in space group F-43m with 4 atoms in the primitive cell, and didn't keep that symmetry.", "Against the structure on which the magnetic orders were first compared, the lowest one's relaxation strains the crystal by up to 11.3%."]}, "run_times": {"this_property": ["r²SCAN single point with independent-particle optics (8 atoms, 720 k-points, 180-point k-mesh for the optics, 121 bands, k·p interpolation between the k-points, spin-polarised): 3.9 min on 4 vCPUs (Intel Xeon)."]}}